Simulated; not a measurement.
{"formula": "MnI2", "space_group": "P-3m1", "property": "relaxed structure and ground state", "method": {"name": "vdW-DF3-opt2", "program": "VASP 6.6.1", "in_general": "The crystal is relaxed with density functional theory in VASP, a plane-wave PAW code, using vdW-DF3-opt2, a nonlocal van der Waals functional, with spin. DFT starts from a learned potential's guess (PET-MAD or PET-OMat) where that lies near the starting structure, and from the starting structure too where the guess goes far. A few collinear magnetic orders are tried wherever a moment survives, and the relaxation keeps the starting symmetry unless such an order lowers it. All this is at 0 K, for perfectly ordered crystals, without zero-point energy, spin–orbit coupling or a Hubbard U. VASP gives the energies, forces and stresses, and our own optimiser moves the atoms and the cell, with the stress corrected for the finite cutoff.", "caveats": ["Spin–orbit coupling, which is left out, may narrow this gap. In our tests on 207 iodides, pooled over methods from PBE and r²SCAN to hybrids and G₀W₀, it took 0.2 eV off the gap in the median, and up to 0.5.", "This functional's exchange is a GGA's, which makes a magnetic insulator's gap far too narrow, or closes it. In our test rev-vdW-DF2 gave NiCl₂ 1.0 eV, where HSE06 gave 4.2."]}, "notes": ["This functional's exchange is a GGA's, which makes a magnetic insulator's gap far too narrow, or closes it. In our test rev-vdW-DF2 gave NiCl₂ 1.0 eV, where HSE06 gave 4.2."], "caution": "Some of these results are doubtful; see the notes after them.", "values": {"volume_Å3_per_atom": 32.37, "density_g_per_cm3": 5.28, "formation_energy_eV_per_atom": -0.399, "band_gap_eV": 1.41, "least_direct_gap_eV": 1.45, "magnetic_order": "antiferromagnetic", "net_spin_moment_μB_per_formula_unit": 0.0, "largest_atomic_spin_moment_μB": 4.37}, "structure": {"cell": {"a": 4.087, "c": 6.712}, "sites": [["Mn", "1a", 0, 0, 0], ["I", "2d", "1/3", "2/3", 0.2458]], "relaxed_in": "vdW-DF3-opt2", "starting_structure": "a calculated one from the Materials Project", "before_relaxation": {"space_group": "P-3m1", "cell": {"a": 4.169, "c": 7.146}, "sites": [["Mn", "1a", 0, 0, 0], ["I", "2d", "1/3", "2/3", 0.2309]]}}, "measured": ["Measured at an unlisted temperature: a = 4.160 Å and c = 6.820 Å (Wyckoff, Crystal Structures, volume 1, 1963; COD 9009110). The relaxed volume is 5.0% smaller. Only the cell is compared, since that entry's coordinates are uncertain."], "notes_on_the_results": {"notes": ["Relaxed MnI₂: space group P-3m1, 3 atoms in the primitive cell, 32.37 Å³ per atom, 5.28 g/cm³", "Neighbours: Mn has 6 I at 2.88 Å [MnI₆ octahedron]. I has 3 Mn at 2.88 Å.", "The strongest bonds, judged by their lengths, form layers, and the shortest contact between those is I–I at 4.15 Å.", "Formation energy: −0.399 eV per atom, from antiferromagnetic fcc Mn (space group Fm-3m, not its usual form) and solid I₂ (space group Cmce).", "Magnetism: antiferromagnetic, with no net moment. Spins are opposed in 2/3 of the Mn–Mn pairs at 4.09 Å. The moments within atomic spheres, whose radii are about 0.4 of each atom's shortest bond and so grow with it, are Mn ±4.37, I ±0.03 μB.", "This is the lowest state found from six collinear starts. On the structure relaxed from parallel spins, rougher runs with fewer k-points give the states these energies in meV per Mn, by the share of Mn–Mn pairs that are opposed: this order (2/3 at 4.10 Å, all at 6.74 Å and 1/3 at 7.10 Å), −24; 2/3 at 4.10 Å, none at 6.74 Å and 1/3 at 7.10 Å, −24; 2/3 at 4.10 Å, none at 6.74 Å and 2/3 at 7.10 Å, −22; 2/3 at 4.10 Å, all at 6.74 Å and 2/3 at 7.10 Å, −21; parallel, 0. With each relaxed and with the full k-points, this state lies 25 meV per Mn below parallel spins. The list leaves out further states, from −7.3 up.", "By our own fit to the orders' energies, the Mn–Mn pairs at 4.10 Å favour opposed spins, yet this order has 1/3 of them parallel. So a non-collinear order, which this search leaves out, is likely to be lower.", "This order strains the crystal by up to 0.2% and shifts atoms by up to 0.02 Å, which is averaged out in the structure above.", "Band gap (vdW-DF3-opt2): 1.41 eV, indirect. The least direct gap is 1.45 eV. That is in the zone of the magnetic cell, which is 4 times as large as the crystal's primitive cell and folds its bands. Spin–orbit coupling, which is left out, may narrow this gap. In our tests on 207 iodides, pooled over methods from PBE and r²SCAN to hybrids and G₀W₀, it took 0.2 eV off the gap in the median, and up to 0.5."]}, "run_times": {"this_calculation": ["VASP, vdW-DF3-opt2 single point, 9 runs (spin-polarised): from 21 s (3 atoms, 144 k-points, light settings) to 1.9 min (12 atoms, 48 k-points, light settings) on 16 vCPUs, summing to 7.9 min.", "The learned potential PET-OMat, finite-difference Hessian to precondition DFT's relaxation, 7 runs: from 8 s (3 atoms) to 9 s (6 atoms) on 4 vCPUs (Intel Xeon), summing to 60 s.", "VASP, vdW-DF3-opt2 relaxation, 7 runs (spin-polarised): from 2.0 min (3 atoms, 75 k-points, 6 steps) to 13 min (12 atoms, 72 k-points, 3 steps) on 16 vCPUs, summing to 34 min.", "VASP, vdW-DF3-opt2 single point with band energies (12 atoms, 72 k-points, bands at 163 k-points, spin-polarised): 18 min on 16 vCPUs (Intel Xeon).", "Together these used 16 vCPU-hours."]}}